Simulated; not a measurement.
{"formula": "LaFeGe2", "space_group": "Cmmm", "property": "altermagnetism and spin splitting", "method": {"name": "r²SCAN", "program": "dft", "known_error": "Its classing of a given order agreed with a second analysis for all 137 antiferromagnets in our tests, so it is as sure as the calculated order and structure."}, "notes": ["The remaining notes are on the crystal's structure and ground state.", "r²SCAN puts the magnetic metals Cr, Fe and Co too low in energy beside many of their compounds, so one that has been made can seem unstable, most of all where that element is among its competing phases.", "r²SCAN can give a metal moments that are too large, or that the real one lacks, and can choose the wrong order."], "structure": {"cell": {"a": 4.267, "b": 17.389, "c": 4.369}, "sites": [["La", "4i", 0, 0.3537, 0], ["Fe", "4j", 0, 0.0708, 0.5], ["Ge", "2a", 0, 0, 0], ["Ge", "2c", 0.5, 0, 0.5], ["Ge", "4j", 0, 0.2075, 0.5]], "relaxed_in": "r²SCAN", "starting_structure": "a calculated one from the Alexandria database"}, "values": {"is_altermagnet": false, "largest_spin_moment_within_a_sphere_μB": 2.46}, "ground_state": {"method": "r²SCAN", "program": "dft", "energy_above_hull_meV_per_atom": 59, "magnetic_order": "antiferromagnetic"}, "notes_on_the_results": {"notes": ["In the calculated order, spins are opposed in all of the Fe–Fe pairs at 2.46 Å. The real crystal's pattern can be another.", "It isn't an altermagnet, since a translation takes one spin's atoms to the other's, which makes the two spins' bands the same at every k-point. None of the orders that were searched is one."]}}